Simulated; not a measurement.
{"material": "amorphous Zr₇₀Y₃₀", "family": "amorphous metals", "design": {"base": "Zr", "second": "Y", "second_percent": 30, "third": null, "third_percent": 0, "fourth": null, "fourth_percent": 0}, "nominal_atomic_percent": {"Y": 30.0, "Zr": 70.0}, "method": "One cell of this glass, which learned potentials quenched from the melt and DFT then relaxed. One cell's values scatter about the glass's. So fast a quench leaves more disorder than a real glass has, and the composition may really crystallise or unmix. VASP then calculated the cells in r²SCAN at one k-point, without spin. A cell counts as relaxed if no force is over 0.15 eV/Å. For the moduli, our DFT code relaxed the atoms of this cell further, to a tolerance of 0.01 eV/Å, in r²SCAN at one k-point, at VASP's volume and with spin treated as in VASP. Atoms moved by up to 0.44 Å, so the moduli are of a slightly different structure from the other values'. Our DFT code then relaxed the atoms again under each of six strains, at ±1%. A cell gives no moduli if an atom then moves by over 0.15 Å. One k-point is coarse for a metal, so a finer mesh could move the moduli either way. The moduli are Voigt's averages, an upper bound. Neighbours are counted within the mean of their solid-angle shells, and their means are over the atoms. The mean bond length averages each kind of bond's median. The formation energy is from the elements' crystals and molecules, whose runs had their own cutoff and k-meshes, with no correction.", "check_against_measurements": {"summary": "Against measurements on amorphous metals, this method's mean error, and its root-mean-square error in a change, were: density 3% high and 9% (31 cases); Young's modulus 9% low and 17% (58 cases, and 2 with no value). Over amorphous materials of all sorts, they were 1% high and 2% for 50 bond lengths, and 1% high and 13% for 53 coordination numbers. No formation energy or thermal conductivity was compared. Magnetisations were compared almost only for alloys rich in Fe, Co and Ni. The spins start parallel, so a dilute alloy can keep a moment here and really be no ferromagnet, as Co₄₅Y₅₅ did, with 0.12 T. Moduli for which DFT relaxed the atoms under strain, as here, weren't compared with measurements. In those that were, a learned potential proposed how the atoms shift, which relaxes them less fully, and so gives stiffer values. So this record's method is probably further below measured moduli, on average, than that comparison shows.", "properties": {"density": {"bar": "missed, with an error in a change of 9%, against a bar of 5.5% and 80% for predicting no change", "least_change_taken_as_resolved": "10%"}, "Young's modulus": {"bar": "unchecked", "least_change_taken_as_resolved": "22%"}}}, "atoms_in_the_cell": {"Y": 30, "Zr": 70}, "density_g_per_cm3": 5.79, "youngs_modulus_gpa": 46.558, "mean_coordination": 12.16, "mean_bond_length_angstrom": 3.318, "formation_energy_ev_per_atom": 0.163, "bulk_modulus_gpa": 65.07, "shear_modulus_gpa": 16.86, "failures": [], "structure_from_the_learned_potential": {"cubic_cell_side_angstrom": 13.778, "positions_angstrom": {"Y": [[0.808, 11.3, 13.017], [12.684, 9.822, 10.305], [0.844, 3.389, 9.227], [4.646, 0.992, 5.639], [12.787, 1.195, 7.372], [2.98, 5.638, 0.508], [1.484, 8.4, 1.402], [8.439, 4.925, 7.629], [1.716, 2.812, 5.727], [11.238, 12.718, 2.425], [9.164, 1.784, 11.735], [7.56, 4.774, 11.492], [6.893, 9.135, 3.48], [5.918, 0.879, 2.083], [6.735, 2.252, 9.137], [5.01, 13.155, 8.944], [11.198, 4.766, 13.154], [4.787, 8.859, 0.755], [12.181, 9.893, 1.1], [2.144, 6.176, 3.994], [4.565, 11.001, 11.78], [5.494, 4.403, 5.959], [1.157, 11.095, 2.941], [0.636, 4.215, 12.551], [8.139, 12.28, 3.372], [5.122, 7.871, 6.565], [7.601, 6.625, 0.771], [10.022, 7.575, 11.896], [6.054, 11.574, 5.845], [5.813, 0.941, 12.405]], "Zr": [[13.121, 4.727, 4.665], [0.351, 13.574, 4.975], [7.654, 12.258, 11.192], [13.219, 7.425, 12.872], [7.656, 1.402, 5.927], [9.394, 1.523, 2.895], [6.522, 11.708, 0.35], [9.845, 1.872, 8.295], [10.496, 4.382, 10.153], [8.231, 12.995, 8.142], [2.199, 8.502, 11.922], [10.632, 4.398, 2.706], [7.409, 7.435, 9.558], [12.235, 1.896, 3.836], [12.287, 11.206, 4.969], [10.692, 7.212, 1.617], [3.18, 2.204, 0.376], [12.959, 8.017, 3.889], [13.355, 5.751, 1.681], [10.14, 9.267, 3.855], [2.686, 0.86, 10.75], [13.063, 6.193, 10.162], [3.511, 10.549, 7.623], [5.055, 6.669, 11.997], [3.742, 9.222, 3.95], [0.629, 1.01, 12.755], [10.309, 0.095, 5.577], [10.176, 10.749, 12.324], [1.483, 8.475, 8.716], [9.0, 13.298, 0.235], [13.571, 13.175, 10.123], [3.752, 2.849, 8.347], [8.526, 3.376, 0.679], [2.1, 11.456, 10.08], [4.458, 11.578, 2.586], [8.36, 8.151, 6.654], [9.38, 10.896, 6.241], [4.088, 3.63, 11.445], [10.558, 7.113, 8.658], [11.686, 1.931, 0.668], [2.106, 0.05, 7.775], [2.698, 5.754, 7.301], [8.261, 6.263, 4.027], [9.374, 10.125, 9.444], [5.267, 6.234, 3.132], [7.152, 3.602, 3.378], [12.005, 9.102, 6.865], [1.495, 8.908, 5.764], [0.277, 0.046, 1.589], [4.309, 8.404, 9.778], [2.751, 0.528, 3.042], [10.464, 13.081, 10.338], [2.824, 11.981, 5.261], [3.913, 3.458, 3.104], [2.433, 5.99, 10.442], [9.852, 3.283, 5.325], [0.753, 3.064, 2.214], [8.941, 9.914, 1.038], [5.144, 5.495, 9.124], [13.599, 6.54, 7.051], [7.279, 9.303, 12.007], [10.754, 6.444, 5.444], [5.682, 3.917, 0.426], [6.588, 10.249, 8.694], [11.441, 12.034, 7.829], [3.332, 13.103, 0.141], [0.519, 11.323, 7.39], [12.196, 1.958, 10.959], [11.94, 13.177, 12.938], [11.76, 4.321, 7.568]]}}, "structure_relaxed_by_dft": {"cubic_cell_side_angstrom": 13.744, "positions_angstrom": {"Y": [[0.744, 11.275, 13.041], [12.738, 9.813, 10.278], [0.687, 3.455, 9.133], [4.653, 1.122, 5.67], [12.644, 1.11, 7.513], [3.073, 5.567, 0.503], [1.572, 8.363, 1.22], [8.439, 4.764, 7.687], [1.547, 2.731, 5.757], [11.289, 12.592, 2.437], [9.274, 1.762, 11.975], [7.773, 4.825, 11.523], [6.867, 8.973, 3.593], [5.94, 0.762, 2.027], [6.754, 2.257, 9.294], [4.936, 13.183, 8.93], [11.196, 4.774, 13.061], [4.864, 8.831, 0.764], [12.069, 9.718, 1.031], [2.249, 6.392, 3.995], [4.585, 11.075, 11.798], [5.648, 4.599, 5.933], [1.094, 11.029, 2.851], [0.701, 4.361, 12.412], [8.131, 12.176, 3.38], [4.701, 7.923, 6.606], [7.539, 6.717, 0.67], [10.167, 7.699, 11.924], [5.975, 11.559, 5.81], [5.782, 0.902, 12.368]], "Zr": [[13.233, 4.864, 4.542], [0.122, 13.468, 5.025], [7.748, 12.322, 11.137], [13.36, 7.472, 12.704], [7.597, 1.318, 5.993], [9.42, 1.379, 2.664], [6.469, 11.617, 0.318], [9.731, 1.782, 8.113], [10.638, 4.197, 10.028], [8.191, 12.861, 8.086], [2.25, 8.622, 11.674], [10.8, 4.297, 2.72], [7.388, 7.302, 9.544], [12.192, 1.903, 4.032], [12.298, 10.994, 4.936], [10.538, 7.082, 1.797], [3.386, 2.321, 0.595], [12.926, 8.03, 3.812], [13.301, 5.805, 1.553], [10.048, 9.293, 3.726], [2.525, 0.954, 10.703], [13.053, 6.306, 9.977], [3.373, 10.615, 7.69], [5.026, 6.683, 11.973], [3.695, 9.379, 3.973], [0.771, 1.286, 13.005], [10.261, 13.666, 5.528], [10.24, 10.885, 12.23], [1.652, 8.326, 8.558], [8.881, 13.063, 0.301], [13.529, 13.097, 10.147], [3.724, 2.844, 8.435], [8.461, 3.543, 0.92], [2.048, 11.568, 10.143], [4.413, 11.538, 2.473], [8.04, 7.84, 6.619], [9.318, 10.555, 6.307], [4.029, 3.63, 11.497], [10.366, 7.021, 8.682], [11.857, 2.041, 0.754], [2.091, 0.085, 7.741], [2.725, 5.413, 7.182], [8.267, 5.963, 3.834], [9.353, 10.001, 9.479], [5.332, 6.042, 2.982], [6.886, 3.318, 3.481], [12.014, 8.934, 6.938], [1.398, 9.062, 5.705], [0.33, 0.095, 1.73], [4.5, 8.555, 9.812], [2.728, 0.763, 3.196], [10.58, 13.197, 10.127], [2.714, 12.052, 5.211], [3.67, 3.588, 3.436], [2.482, 5.99, 10.283], [9.629, 3.217, 5.224], [0.752, 3.13, 2.272], [8.863, 9.854, 0.987], [5.186, 5.472, 9.051], [13.655, 6.519, 6.923], [7.285, 9.221, 11.85], [10.663, 6.556, 5.292], [5.796, 3.902, 0.222], [6.633, 10.192, 8.605], [11.395, 11.792, 7.777], [3.196, 13.176, 0.114], [0.448, 11.403, 7.461], [12.311, 1.885, 11.09], [11.853, 13.291, 12.96], [11.653, 4.416, 7.34]]}}, "run_times": ["tight r²SCAN relaxation in our DFT code, 6 runs (100 atoms): 61 to 92 s each on 16 vCPUs (AMD EPYC).", "r²SCAN relaxations in our DFT code at a strain of each sign, 23 runs (100 atoms): 59 to 522 s each on 16 vCPUs (AMD EPYC, Intel Xeon)."]}